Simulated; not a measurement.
{"formula": "CaAg10Zn2", "space_group": "Fmmm", "property": "relaxed structure and formation energy", "method": {"name": "r²SCAN", "program": "dft", "known_error": "On alloys and other crystals with few anions or none in our tests, it missed measured formation enthalpies by 0.05 eV per atom and volumes by 1.5% on average. Its competing phases and elements may have used any of our builds. Put on one zero, their energies agreed within 0.13 meV per atom in nine of ten, but about one magnetic run in fifty ended in another state."}, "notes": ["A learned potential took the relaxation's first steps, and DFT finished it. No distortion of lower symmetry was looked for, except any that an order of spins or orbitals brings, so the crystal may be unstable against one.", "The hull is built from a list of measured and predicted phases of these elements, in the same method. Most of those were relaxed by a learned potential and then loosely by DFT, which in a few left the potential's cell as it was.", "In our tests the cohesive energies of 22 transition metals missed by 0.4 eV per atom on average, and a compound carries its elements' errors in proportion.", "The states at the Fermi level are averaged over about 0.1 eV.", "A label such as Ag1 counts that element's sites, in the structure's order.", "The formation energy is relative to fcc Ca, fcc Ag and hcp Zn.", "Our list of phases has no other structure of this formula, so none was compared."], "values": {"formation_energy_eV_per_atom": -0.093, "energy_above_hull_meV_per_atom": 15, "cohesive_energy_eV_per_atom": 2.69, "band_gap_eV": 0.0, "states_at_fermi_level_per_eV_per_atom": 0.29, "unenhanced_sommerfeld_coefficient_mJ_per_K2_per_mol_of_atoms": 0.68, "density_g_per_cm3": 8.76, "volume_Å3_per_atom": 18.22, "magnetic_order": "none", "dimensions_of_bonding": 3, "is_polar": false, "nearest_neighbours_Å": {"Ag–Ag": 2.67, "Ag–Zn": 2.67, "Zn–Zn": 2.67, "Ca–Ag": 3.31}, "neighbours": {"Ca": "16 Ag (4 at 3.31, 8 at 3.37 and 4 at 3.59 Å) and 4 Zn at 3.58 Å", "Ag1": "10 Ag (2 at 2.67, 4 at 2.78 and 4 at 2.91 Å) and 2 Ca at 3.59 Å [icosahedron]", "Ag2": "2 Zn at 2.67 Å, 8 Ag at 2.78 to 3.09 Å and 2 Ca at 3.37 Å [distorted icosahedron]", "Ag3": "11 Ag at 2.82 to 3.38 Å, 2 Zn at 2.83 Å and 1 Ca at 3.31 Å", "Zn": "2 Zn at 2.67 Å, 8 Ag (4 at 2.67 and 4 at 2.83 Å) and 2 Ca at 3.58 Å [icosahedron]"}, "lowest_mixture_of_other_formulas": [{"formula": "CaAg8Zn4", "space_group": "I4/mmm", "share_of_atoms": 0.5, "formation_energy_eV_per_atom": -0.14, "structure_is_from": "OQMD"}, {"formula": "Ag", "share_of_atoms": 0.327}, {"formula": "Ca2Ag7", "space_group": "Cmcm", "share_of_atoms": 0.173, "formation_energy_eV_per_atom": -0.218, "structure_is_from": "the Materials Project"}], "energy_above_that_mixture_meV_per_atom": 15}, "structure": {"cell": {"a": 5.332, "b": 13.354, "c": 13.307}, "sites": [["Ca", "4a", 0, 0, 0], ["Ag", "8e", 0.25, 0.25, 0], ["Ag", "16m", 0, 0.1059, 0.3878], ["Ag", "16m", 0, 0.1724, 0.1784], ["Zn", "8d", 0.25, 0, 0.25]], "relaxed_in": "r²SCAN", "before_relaxation": {"source": "a calculated one from the Alexandria database", "space_group": "Fmmm", "cell": {"a": 5.414, "b": 13.427, "c": 13.505}, "sites": [["Ca", "4a", 0, 0, 0], ["Ag", "8e", 0.25, 0.25, 0], ["Ag", "16m", 0, 0.1059, 0.3878], ["Ag", "16m", 0, 0.1717, 0.1777], ["Zn", "8d", 0.25, 0, 0.25]]}}, "notes_on_the_results": {"notes": ["The relaxed crystal is itself among the listed phases, one from Alexandria.", "No lower state came from starting with parallel spins."]}, "run_times": {"relaxation_and_ground_state": ["The learned potential PET-MAD, first guess at the structure, which DFT may not use (13 atoms): 18 s on 4 vCPUs (AMD EPYC).", "r²SCAN single point, 5 runs (13 atoms): from 12 s (45 k-points, spin-polarised) to 27 s (384 k-points) on 4 vCPUs, summing to 99 s.", "r²SCAN relaxation (13 atoms, 160 k-points, 5 steps): 39 s on 4 vCPUs (Intel Xeon 6975P-C).", "r²SCAN relaxation (13 atoms, 384 k-points, 4 steps): 4 s on one H100 GPU.", "r²SCAN single point with band energies (13 atoms, 180 k-points, bands at 186 k-points): 68 s on 4 vCPUs (Intel Xeon 6975P-C).", "Together these used 15 vCPU-minutes and 4 s of an H100."]}}